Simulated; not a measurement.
{"formula": "Ca2NiAl4Sn2", "space_group": "I4/mmm", "property": "electric field gradients and quadrupole couplings", "method": {"name": "r²SCAN", "program": "our DFT code", "known_error": "In our tests on 74 crystals, 83 quadrupole couplings of various elements lay typically 10% from the measured ones, and within 25% four times in five, though small ones can be far off."}, "notes": ["The gradients are for atoms at rest. Vzz is the tensor's principal value of largest size. A coupling is the size of eQVzz/h, for the isotope's tabulated quadrupole moment Q (Stone, IAEA, INDC(NDS)-0833, 2021).", "Spin–orbit coupling is left out, which can move the gradients at and beside Sn. In our tests it moved some heavy elements' by next to nothing, and Bi's in Bi₂Se₃ by over half.", "The gradient at Ni is less sure than the known error says. In our repeats of gradients over 0.3 × 10²¹ V/m² that passed our other checks, our DFT code's and VASP's sizes differed by over a quarter at 17 of 48 sites of Ni and 12 of 44 of Ir, against 4% of all others."], "caution": "Some of these results are doubtful; see the notes after them.", "structure": {"cell": {"a": 4.305, "c": 20.489}, "sites": [["Ca", "4e", 0, 0, 0.1823], ["Ni", "2a", 0, 0, 0], ["Al", "8g", 0, 0.5, 0.063], ["Sn", "4e", 0, 0, 0.3444]], "relaxed_in": "r²SCAN", "starting_structure": "a calculated one, made by putting other elements into a structure from the Materials Project or the Crystallography Open Database and relaxing it with the learned potential PET-OMat"}, "values": {"sites": {"Ca": {"Vzz_1e21_V_per_m2": 1.14, "asymmetry": 0.0, "isotope": "43Ca", "quadrupole_coupling_size_MHz": 1.12, "highest_NQR_line_MHz": 0.24}, "Ni": {"Vzz_1e21_V_per_m2": -1.5, "asymmetry": 0.0, "isotope": "61Ni", "quadrupole_coupling_size_MHz": 5.87, "highest_NQR_line_MHz": 2.94}, "Al": {"Vzz_1e21_V_per_m2": 3.1, "asymmetry": 0.47, "Vzz_axis": "at right angles to c", "isotope": "27Al", "quadrupole_coupling_size_MHz": 11.0, "highest_NQR_line_MHz": 3.17}, "Sn": {"Vzz_1e21_V_per_m2": 2.18, "asymmetry": 0.0}}}, "ground_state": {"method": "r²SCAN", "program": "our DFT code", "energy_above_hull_meV_per_atom": 21, "magnetic_order": "none"}, "notes_on_the_results": {"notes": ["By Löwdin's projections, Al's p orbital along the axis of Vzz holds 0.57 electrons, and the two across it 0.80 each on average. These counts move charge from anions to cations, so they compare only between sites with like neighbours, and to about 0.03 electron. In our tests such counts followed large changes of a gradient, but not always those of about 10%.", "At Ca, Ni and Sn, a coarser mesh of k-points may change the gradient by up to a quarter, or by 0.04 × 10²¹ V/m² where it is small."]}, "run_times": {"this_property": ["Our DFT code, r²SCAN single point with electric field gradients (9 atoms, 2,048 k-points): 14 s on 16 vCPUs (AMD EPYC).", "Our DFT code, r²SCAN single point with electric field gradients (9 atoms, 1,125 k-points): 24 s on 4 vCPUs (AMD EPYC).", "Our DFT code, r²SCAN single point (9 atoms, 512 k-points): 21 s on 4 vCPUs (AMD EPYC).", "Together these used 6.7 vCPU-minutes."]}}